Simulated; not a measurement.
{"formula": "CaFe2Al9", "space_group": "P6/mmm", "property": "altermagnetism and spin splitting", "method": {"name": "r²SCAN", "program": "dft", "known_error": "Its classing of a given order agreed with a second analysis for all 137 antiferromagnets in our tests, so it is as sure as the calculated order and structure."}, "notes": ["The remaining notes are on the crystal's structure and ground state.", "r²SCAN puts the magnetic metals Cr, Fe and Co too low in energy beside many of their compounds, so one that has been made can seem unstable, most of all where that element is among its competing phases.", "r²SCAN can give a metal moments that are too large, or that the real one lacks, and can choose the wrong order."], "values": {"is_altermagnet": false, "largest_spin_moment_within_a_sphere_μB": 1.03}, "structure": {"cell": {"a": 8.009, "c": 3.702}, "sites": [["Ca", "1a", 0, 0, 0], ["Fe", "2c", "1/3", "2/3", 0], ["Al", "3f", 0.5, 0, 0], ["Al", "6m", 0.2093, 0.4186, 0.5]], "relaxed_in": "r²SCAN", "starting_structure": "a calculated one from the Alexandria database"}, "ground_state": {"method": "r²SCAN", "program": "dft", "energy_above_hull_meV_per_atom": 19, "magnetic_order": "antiferromagnetic"}, "notes_on_the_results": {"notes": ["In the calculated order, spins are parallel out to 3.70 Å, and opposed in all of the Fe–Fe pairs at 4.62 Å and in all at 5.92 Å. The real crystal's pattern can be another.", "It isn't an altermagnet, since an inversion takes one spin's atoms to the other's, which makes the two spins' bands the same at every k-point. None of the orders that were searched is one."]}}